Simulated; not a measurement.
{"formula": "SnSbP", "space_group": "Cm", "property": "orbital make-up of the electronic states", "method": {"name": "r²SCAN+rVV10, with Löwdin's projections of the states", "program": "our DFT code", "known_error": "In our tests on 61 crystals, our DFT code and VASP agreed within 0.05 eV on a centre and 1 point on a share nine times in ten, but another choice of orbitals often changes a share by 10 to 60% of itself, and typically moves a centre by 0.1 eV, or by 0.3 for an early metal's d and 0.7 for a metal's p."}, "notes": ["Our DFT code projects the states on free atoms' orbitals, made orthogonal by Löwdin's method, and our own script averages over energy, so counts and shares are approximate.", "A shell's centre is the mean energy of the middle 80% of its filled states, over all its element's atoms, and its marks are the means around their 10% and 90% points. Its count includes its share of the bonds, so a formally empty shell has one too.", "Energies are from the Fermi level, and states are counted down to −17 eV. A shell may have gaps between its marks, so its centre is a mean and needn't be a level. Weight in a distant band can pull a mark far out, and the centre too.", "Densities of states are of both spins, and are converged to about 5%, except beside narrow peaks and in dips. Those at the Fermi level are averaged over about 0.1 eV, so beside a steep edge they take in its tail.", "The rest of the states lies in shells that aren't named, such as most elements' outer s, or in no orbital, as between the atoms.", "These states are calculated without spin–orbit coupling, which would split Sb 5p and Sn 5p."], "structure": {"cell": {"a": 14.104, "b": 4.371, "c": 5.285, "beta": 99}, "sites": [["Sn", "2a", 0, 0, 0], ["Sn", "2a", 0.2, 0, 0.7303], ["Sb", "2a", 0.3949, 0, 0.5957], ["Sb", "2a", 0.6002, 0, 0.3069], ["P", "2a", 0.7357, 0, 0.0364], ["P", "2a", 0.8671, 0, 0.3044]], "relaxed_in": "r²SCAN+rVV10", "starting_structure": "a calculated one from the Alexandria database"}, "values": {"filled_shells": {"Sn 5s": {"electrons_per_atom": 1.6, "centre_eV": -6.97, "lower_mark_eV": -10.6, "upper_mark_eV": -1.9}, "Sn 5p": {"electrons_per_atom": 2.3, "centre_eV": -3.68, "lower_mark_eV": -9.9, "upper_mark_eV": -1.0}, "Sb 5s": {"electrons_per_atom": 1.7, "centre_eV": -9.33, "lower_mark_eV": -12.0, "upper_mark_eV": -3.6}, "Sb 5p": {"electrons_per_atom": 3.1, "centre_eV": -3.46, "lower_mark_eV": -8.0, "upper_mark_eV": -1.0}, "P 3p": {"electrons_per_atom": 3.5, "centre_eV": -4.46, "lower_mark_eV": -9.5, "upper_mark_eV": -1.4}}, "states_at_the_fermi_level_per_eV_per_atom": 0.2, "mean_states_per_eV_per_atom_in_ranges_from_the_fermi_level": {"−1.5 to 0 eV": 0.36, "−0.3 to 0 eV": 0.22, "0 to 0.3 eV": 0.34, "0 to 1.5 eV": 0.41}, "shares_at_the_fermi_level_percent": {"Sb 5p": 31, "Sn 5p": 26, "P 3p": 21, "Sn 5s": 9, "Sb 5s": 4, "the rest": 9}, "states_at_the_fermi_level_per_eV_per_atom_of_its_element": {"Sn 5s": 0.055, "Sn 5p": 0.16, "Sb 5s": 0.027, "Sb 5p": 0.19, "P 3p": 0.13}}, "ground_state": {"method": "r²SCAN+rVV10", "program": "our DFT code", "energy_above_hull_meV_per_atom": 98, "magnetic_order": "none"}, "notes_on_the_results": {"notes": ["Within 1.5 eV of the Fermi level the density of states, per eV and atom and averaged over about 0.1 eV, is highest (0.59) at −1.25 eV. Within 1.5 eV of the Fermi level it is lowest (0.19) at −0.05 eV."]}, "run_times": {"this_property": ["Our DFT code, r²SCAN+rVV10 single point with density of states (6 atoms, 567 k-points, 3,328-point k-mesh for the density of states): 52 s on 16 vCPUs (AMD EPYC)."]}}